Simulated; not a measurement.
{"material": "amorphous SiO₂/largely crystalline HfO₂ with an oxide layer of 50% Tb and 50% Tm", "family": "dipole layers between amorphous silica and largely crystalline hafnia", "design": {"dopant": "Tb", "codopant": "Tm", "share": 50}, "added_cations_1e14_per_cm2": {"Tb": 3.63, "Tm": 3.63}, "method": "Learned potentials made this structure. NEP89 quenched the two films, and PET-MAD relaxed them, and then, with every mass set to 25 u, melted the middle of the stack at 5000 K, held it at 3200 K for 4.5 ps, cooled it to 1400 K in 9 ps and then to 100 K, and relaxed it. r²SCAN in our DFT code at 500 eV (PAW, Γ point, dipole correction) then relaxed it for up to 12 steps, towards 0.12 eV/Å. Atoms tagged 0 stayed where the potentials put them, and those tagged 2 moved as one body. The undoped stacks' and crystalline oxides' values were calculated beforehand in our DFT code, with the same PAW files. A threshold shift is the vacuum step of a blank, which is the same stack with a layer of HfO₂, less this stack's. The learned potential is poor for open 4f shells, so it melted Y in place of Tb, and only the DFT relaxation tells the two apart. There Tb is trivalent, with its 4f electrons held in the core, so their levels are left out of the gap. The learned potential is poor for open 4f shells, so it melted Lu in place of Tm, and only the DFT relaxation tells the two apart. There Tm is trivalent, with its 4f electrons held in the core, so their levels are left out of the gap.", "check_against_measurements": "This method missed its check: for six elements, differences between mean shifts were 0.32 V off, where 0.25 was allowed and predicting no change gives 0.44. That supports a large change's direction, and not its size. The other quantities are unchecked. No measured shift was compared for Tb. No measured shift was compared for Tm.", "limits": "There is no silicon channel, gate metal or fixed charge, and the layer was put at the interface by hand. The potentials have no explicit long-range electrostatics. PET-MAD's energies favour large dipoles more than r²SCAN's do, so it probably exaggerates differences between layers. The slab's free faces can set its gap. The melt's height is fixed by an assumed volume for each oxide, which the added thickness mostly repeats.", "note": "This is one small glass. Its step scatters from glass to glass by 0.6 to 1.2 V, depending on the layer, so only the mean of many is a prediction. A state's shares are as our DFT code divides it among the atoms, and another division would give other shares.", "caution": "Some of these results are doubtful; see the notes after them.", "zero_of_the_shifts": "The blank only adds HfO₂ to HfO₂, which should shift nothing, yet its vacuum step lies 0.26 ± 0.05 V from that of the stack with no layer, for an unknown cause. So the zero of these shifts is unsure by about that much, and those from the blank were mostly more negative than the measured ones.", "threshold_shift_of_all_cells_V": {"mean": -0.295, "standard_error": 0.077, "cells": 128, "mean_from_the_stack_with_no_layer": -0.03}, "r2SCAN": {"vacuum_step_hafnia_less_silica_eV": -1.434, "slab_gap_eV": 3.623, "highest_filled_state_shares": {"O": 0.93, "Si": 0.01, "Hf": 0.01, "Tm": 0.04, "Tb": 0.01}, "lowest_empty_state_shares": {"O": 0.39, "Si": 0.0, "Hf": 0.61, "Tm": 0.0, "Tb": 0.0}, "threshold_shift_V": -0.256, "largest_force_left_eV_per_angstrom": 0.095, "dopants": {"Tb": {"effective_coordination_number": 5.57, "oxygen_bond_angstrom": 2.296, "share_of_its_oxygens_on_Si": 0.48, "share_of_its_oxygens_on_Hf": 0.52}, "Tm": {"effective_coordination_number": 5.19, "oxygen_bond_angstrom": 2.233, "share_of_its_oxygens_on_Si": 0.19, "share_of_its_oxygens_on_Hf": 0.62}}, "Si_O_Si_bridges": 42, "oxygens_on_one_Si": 12, "O_O_bonds": 0}, "structure_from_the_learned_potentials": {"cell_angstrom": [10.5, 10.5, 29.0], "elements": "O O O O O O O O O Si O O Si Si O Si Si Si O O O O O O O Si O O O O O Si O O O O O O O O O O Si Si Si O Si O O O Si O O O Si Si O O Si Si Si O Si O Si Si O O Si O Si Si O Hf O O O O O O O Hf Hf O O O Hf Hf O Hf O O O Hf Hf O Hf O O O Hf O O O O O O Hf O O O O Hf O O Hf O Hf Hf O O O O Hf O Hf O O O O O Hf O Hf Hf O Hf Hf O Hf O Hf O O O O Tm Tb O O Tm O Tb O O Tb O Tm O O O Tb O Tm", "tags": "10010001001010111010110111011000110111100011001000000010111011111011000022212112122111212112221111111212121121222111112212211211122222122122212211111111111111111111", "positions_angstrom": [[10.19, 6.613, 11.417], [7.977, 2.748, 6.985], [0.426, 9.484, 7.567], [2.994, 8.594, 13.803], [2.584, 2.646, 5.857], [4.185, 0.449, 6.319], [9.515, 9.741, 5.381], [1.765, 5.906, 10.03], [2.039, 4.202, 7.884], [7.746, 1.691, 8.181], [1.554, 0.403, 17.916], [6.371, 1.012, 7.724], [3.244, 1.767, 9.311], [0.568, 9.525, 5.941], [6.985, 2.077, 14.145], [5.141, 4.496, 9.524], [1.027, 5.727, 11.45], [9.56, 9.828, 8.355], [6.72, 9.721, 10.277], [1.297, 8.131, 5.444], [8.09, 5.957, 10.387], [4.154, 0.516, 9.79], [8.597, 4.931, 5.744], [8.392, 8.546, 12.089], [7.586, 2.264, 9.652], [1.863, 2.954, 11.813], [0.085, 3.268, 6.356], [7.837, 6.05, 12.806], [5.644, 4.995, 11.17], [8.351, 9.051, 7.6], [9.152, 0.88, 8.185], [5.559, 10.349, 6.977], [2.14, 2.168, 10.415], [1.947, 6.23, 12.69], [2.138, 6.81, 7.619], [9.991, 7.255, 13.867], [9.41, 9.482, 9.932], [5.829, 1.908, 11.561], [0.764, 4.136, 11.588], [9.245, 4.48, 8.327], [2.243, 1.184, 8.01], [7.773, 6.522, 7.695], [9.127, 7.146, 12.522], [4.43, 8.827, 12.928], [9.147, 3.828, 6.819], [1.614, 5.299, 5.561], [1.345, 1.641, 14.416], [8.038, 7.598, 5.358], [1.598, 0.23, 5.608], [6.657, 4.666, 8.954], [1.607, 3.85, 6.365], [4.051, 5.562, 8.877], [10.165, 6.702, 6.724], [6.602, 9.758, 5.837], [7.367, 2.08, 11.256], [1.216, 6.734, 6.284], [0.192, 0.528, 14.76], [3.242, 3.528, 12.427], [5.128, 9.713, 9.878], [2.69, 1.112, 6.44], [7.323, 5.086, 11.549], [5.375, 7.56, 13.44], [8.193, 9.758, 11.006], [4.47, 8.904, 11.233], [10.007, 9.794, 15.584], [8.066, 5.465, 8.875], [4.355, 3.06, 9.268], [8.285, 0.755, 11.656], [8.619, 6.443, 6.322], [5.19, 9.317, 8.208], [2.451, 5.576, 8.632], [8.099, 9.102, 5.988], [5.544, 4.006, 21.825], [4.074, 7.506, 23.212], [2.779, 2.259, 23.587], [4.357, 4.104, 17.661], [5.221, 9.256, 23.638], [7.217, 5.781, 19.805], [4.289, 5.684, 19.67], [8.074, 4.008, 21.635], [9.448, 9.427, 19.607], [6.661, 5.756, 22.116], [1.41, 2.259, 22.112], [9.365, 2.094, 19.288], [3.139, 6.062, 14.998], [5.762, 9.315, 16.122], [1.411, 9.258, 22.11], [0.648, 5.808, 17.984], [10.472, 2.256, 23.639], [2.875, 0.542, 19.461], [9.645, 4.514, 18.33], [2.78, 9.261, 23.585], [2.778, 5.762, 23.586], [4.074, 0.506, 23.215], [8.225, 0.521, 19.562], [6.895, 9.25, 19.986], [5.554, 2.182, 18.174], [1.161, 1.923, 12.841], [8.527, 9.34, 15.069], [1.868, 7.586, 18.008], [5.595, 9.245, 18.274], [2.824, 7.508, 21.628], [4.161, 9.248, 19.746], [5.219, 5.755, 23.637], [4.247, 0.339, 17.804], [8.029, 5.759, 23.591], [6.876, 2.213, 19.988], [8.205, 3.828, 19.48], [0.294, 4.009, 21.826], [7.041, 7.679, 17.946], [0.295, 7.508, 21.825], [10.473, 9.258, 23.638], [9.325, 7.508, 23.218], [1.774, 4.013, 17.846], [4.535, 7.484, 17.9], [5.765, 5.809, 18.082], [1.63, 9.274, 19.985], [1.431, 7.111, 14.595], [4.073, 4.005, 23.216], [8.074, 0.508, 21.633], [9.812, 7.31, 18.335], [8.03, 2.26, 23.592], [8.076, 7.507, 21.633], [2.994, 3.965, 19.479], [4.831, 4.002, 14.525], [6.662, 2.258, 22.117], [1.665, 5.736, 19.907], [0.744, 8.743, 15.86], [6.905, 0.486, 18.023], [2.824, 0.508, 21.629], [5.546, 0.508, 21.825], [9.327, 0.506, 23.216], [0.296, 0.508, 21.821], [1.409, 5.759, 22.112], [3.184, 7.446, 19.527], [5.221, 2.257, 23.642], [6.662, 9.257, 22.115], [0.517, 9.148, 18.26], [5.548, 7.507, 21.824], [9.324, 4.007, 23.219], [8.03, 9.26, 23.59], [8.248, 7.672, 19.509], [2.822, 4.008, 21.631], [10.471, 5.758, 23.64], [4.943, 10.196, 13.642], [4.148, 2.243, 19.581], [6.81, 7.761, 15.17], [10.491, 2.344, 17.351], [1.721, 2.272, 20.013], [8.553, 2.44, 16.358], [2.96, 4.194, 15.949], [9.656, 10.385, 17.093], [4.127, 5.518, 13.146], [6.441, 5.874, 16.103], [0.843, 5.829, 16.02], [3.695, 9.979, 15.612], [5.591, 1.988, 16.21], [6.838, 3.69, 15.576], [2.901, 1.203, 14.664], [6.824, 3.885, 18.001], [7.863, 3.589, 11.788], [4.917, 1.983, 13.461], [1.192, 2.887, 15.439], [7.409, 0.75, 15.73]]}, "structure_after_r2SCAN": {"cell_angstrom": [10.5, 10.5, 29.0], "elements": "O O O O O O O O O Si O O Si Si O Si Si Si O O O O O O O Si O O O O O Si O O O O O O O O O O Si Si Si O Si O O O Si O O O Si Si O O Si Si Si O Si O Si Si O O Si O Si Si O Hf O O O O O O O Hf Hf O O O Hf Hf O Hf O O O Hf Hf O Hf O O O Hf O O O O O O Hf O O O O Hf O O Hf O Hf Hf O O O O Hf O Hf O O O O O Hf O Hf Hf O Hf Hf O Hf O Hf O O O O Tm Tb O O Tm O Tb O O Tb O Tm O O O Tb O Tm", "tags": "10010001001010111010110111011000110111100011001000000010111011111011000022212112122111212112221111111212121121222111112212211211122222122122212211111111111111111111", "positions_angstrom": [[10.131, 6.68, 11.31], [7.977, 2.748, 6.985], [0.426, 9.484, 7.567], [2.93, 8.551, 13.639], [2.584, 2.646, 5.857], [4.185, 0.449, 6.319], [9.515, 9.741, 5.381], [1.761, 5.92, 10.016], [2.039, 4.202, 7.884], [7.746, 1.691, 8.181], [1.556, 0.209, 17.53], [6.371, 1.012, 7.724], [3.244, 1.788, 9.267], [0.568, 9.525, 5.941], [6.902, 2.044, 13.799], [5.136, 4.482, 9.49], [0.921, 5.733, 11.369], [9.56, 9.828, 8.355], [6.674, 9.752, 10.261], [1.297, 8.131, 5.444], [8.041, 5.989, 10.375], [4.119, 0.525, 9.773], [8.597, 4.931, 5.744], [8.307, 8.551, 12.038], [7.636, 2.276, 9.649], [1.696, 2.983, 11.672], [0.085, 3.268, 6.356], [7.762, 6.076, 12.774], [5.597, 4.999, 11.13], [8.351, 9.051, 7.6], [9.152, 0.88, 8.185], [5.559, 10.349, 6.977], [2.104, 2.255, 10.292], [1.843, 6.186, 12.616], [2.138, 6.81, 7.619], [9.926, 7.222, 13.77], [9.384, 9.494, 9.93], [5.751, 1.987, 11.365], [0.584, 4.155, 11.45], [9.245, 4.48, 8.327], [2.243, 1.184, 8.01], [7.773, 6.522, 7.695], [9.057, 7.16, 12.435], [4.363, 8.805, 12.782], [9.147, 3.828, 6.819], [1.614, 5.299, 5.561], [1.174, 1.59, 14.144], [8.038, 7.598, 5.358], [1.598, 0.23, 5.608], [6.657, 4.666, 8.954], [1.607, 3.85, 6.365], [4.051, 5.562, 8.877], [10.165, 6.702, 6.724], [6.602, 9.758, 5.837], [7.324, 2.106, 11.253], [1.216, 6.734, 6.284], [0.084, 0.424, 14.504], [3.028, 3.557, 12.381], [5.092, 9.721, 9.84], [2.69, 1.112, 6.44], [7.262, 5.106, 11.515], [5.314, 7.548, 13.271], [8.145, 9.782, 10.975], [4.397, 8.851, 11.102], [9.899, 9.727, 15.364], [8.066, 5.465, 8.875], [4.357, 3.059, 9.181], [8.222, 0.762, 11.653], [8.619, 6.443, 6.322], [5.19, 9.317, 8.208], [2.451, 5.576, 8.632], [8.099, 9.102, 5.988], [5.45, 3.852, 21.464], [3.98, 7.353, 22.852], [2.685, 2.106, 23.227], [4.259, 3.955, 17.352], [5.127, 9.102, 23.277], [7.107, 5.648, 19.434], [4.19, 5.533, 19.35], [7.98, 3.854, 21.274], [9.358, 9.266, 19.282], [6.567, 5.602, 21.755], [1.316, 2.105, 21.752], [9.266, 1.965, 19.01], [3.097, 6.024, 14.893], [5.639, 9.227, 15.826], [1.317, 9.104, 21.749], [0.554, 5.639, 17.679], [10.378, 2.102, 23.278], [2.802, 0.406, 19.125], [9.54, 4.355, 17.997], [2.686, 9.107, 23.224], [2.684, 5.608, 23.226], [3.98, 0.352, 22.854], [8.149, 0.371, 19.186], [6.808, 9.109, 19.63], [5.45, 2.044, 17.824], [0.965, 1.86, 12.575], [8.433, 9.253, 14.861], [1.8, 7.419, 17.653], [5.524, 9.118, 17.944], [2.73, 7.354, 21.267], [4.074, 9.112, 19.407], [5.125, 5.602, 23.277], [4.202, 0.248, 17.528], [7.934, 5.605, 23.231], [6.773, 2.059, 19.626], [8.094, 3.674, 19.134], [0.2, 3.855, 21.465], [7.011, 7.6, 17.53], [0.201, 7.355, 21.464], [10.378, 9.104, 23.277], [9.231, 7.354, 22.857], [1.681, 3.858, 17.525], [4.491, 7.345, 17.608], [5.654, 5.641, 17.762], [1.553, 9.117, 19.637], [1.38, 7.05, 14.469], [3.979, 3.852, 22.855], [7.98, 0.354, 21.272], [9.745, 7.154, 18.027], [7.936, 2.106, 23.232], [7.982, 7.353, 21.273], [2.912, 3.817, 19.14], [4.779, 3.978, 14.296], [6.568, 2.104, 21.757], [1.568, 5.586, 19.57], [0.626, 8.678, 15.674], [6.825, 0.361, 17.659], [2.73, 0.354, 21.268], [5.452, 0.354, 21.465], [9.233, 0.353, 22.856], [0.201, 0.354, 21.461], [1.315, 5.606, 21.751], [3.106, 7.307, 19.181], [5.127, 2.103, 23.282], [6.568, 9.104, 21.754], [0.444, 8.991, 17.944], [5.454, 7.353, 21.464], [9.23, 3.853, 22.858], [7.936, 9.106, 23.23], [8.155, 7.535, 19.141], [2.728, 3.854, 21.27], [10.377, 5.604, 23.279], [4.842, 10.206, 13.444], [4.067, 2.114, 19.264], [6.765, 7.643, 14.99], [10.387, 2.21, 17.061], [1.616, 2.11, 19.643], [8.428, 2.279, 16.062], [2.835, 4.058, 15.627], [9.575, 10.325, 16.873], [4.063, 5.556, 13.0], [6.358, 5.734, 15.827], [0.743, 5.64, 15.722], [3.569, 10.008, 15.405], [5.449, 1.86, 15.842], [6.806, 3.614, 15.27], [2.747, 1.232, 14.417], [6.735, 3.738, 17.644], [7.821, 3.626, 11.763], [4.758, 1.989, 13.234], [0.973, 2.845, 15.13], [7.252, 0.636, 15.348]]}, "notes_on_the_results": {"known_limit": "Where our DFT code holds a lanthanide's 4f shell in the core, it uses pslibrary's PAW files with an added f projector. That projector was set by agreement with VASP, so a repeat in VASP isn't wholly independent. "}, "run_times": ["melt and quench of 2 cells with the learned potential PET-MAD, 64 runs (164 atoms): 1,967 to 5,433 s each on 4 vCPUs (AMD EPYC, Intel Xeon).", "r²SCAN relaxation in our DFT code, 128 runs (164 atoms): 155 to 978 s each on 16 vCPUs (AMD EPYC, Intel Xeon).", "HSE06 single point in our DFT code, 4 runs (164 atoms): 608 to 1,750 s each on 16 vCPUs (AMD EPYC, Intel Xeon)."]}